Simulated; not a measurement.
{"formula": "BaCoUS3", "space_group": "Cmcm", "property": "band gap", "method": {"name": "HSE06, without phonons or spin–orbit coupling", "program": "dft", "known_error": "In our tests HSE06 left no gap in two magnets that are measured to have one of about 1 eV or more."}, "notes": ["The calculation keeps the crystal's symmetry, so it could miss a gap that needs orbitals or charges to order, or atoms to pair.", "The remaining notes are on the crystal's structure and ground state.", "A partly filled 5f shell has several states in r²SCAN, and a calculation can end in one that is up to 0.1 eV per atom above the lowest, with another gap and another ranking of the magnetic orders. In our tests, r²SCAN's volumes for metals with moments on uranium ran from 4% too small to 7% too large.", "DFT can miss strong correlation in the 5f bands of uranium, so the real states at the Fermi level may be quite different.", "r²SCAN can give a metal moments that are too large, or that the real one lacks, and can choose the wrong order.", "r²SCAN puts the magnetic metals Cr, Fe and Co too low in energy beside many of their compounds, so this crystal's energy above the hull may be too high."], "caution": "The crystal's structure or ground state is in some doubt; see the notes after the results.", "values": {"band_gap_eV": 0.0}, "structure": {"cell": {"a": 3.953, "b": 13.697, "c": 10.245}, "sites": [["Ba", "4c", 0, 0.2563, 0.25], ["Co", "4c", 0, 0.5278, 0.25], ["U", "4a", 0, 0, 0], ["S", "4c", 0, 0.9359, 0.25], ["S", "8f", 0, 0.3679, 0.5712]], "relaxed_in": "r²SCAN", "starting_structure": "a calculated one from the Alexandria database"}, "ground_state": {"method": "r²SCAN", "program": "dft", "energy_above_hull_meV_per_atom": 79, "band_gap_eV": 0.0, "band_gap_with_spin_orbit_eV": 0.0, "magnetic_order": "ferrimagnetic"}, "notes_on_the_results": {"notes": ["The valence and conduction bands overlap, by at least 0.35 eV.", "It isn't counted as a half-metal in HSE06: the minority spin has a gap of 1.88 eV, but the Fermi level lies at or beyond its upper edge.", "The remaining notes are on the crystal's structure and ground state.", "The ground state's moments on uranium are the spins alone, without the orbital moments that spin–orbit coupling brings. The real moments on uranium, and their order, may be quite different, and in many such metals they vanish.", "The ground state's bands, in r²SCAN, touch or overlap only slightly, and that functional can close a real gap."]}, "run_times": {"this_property": ["HSE06 single point with band energies (12 atoms, 81 k-points, bands at 14 k-points, spin-polarised): 50 min on 16 vCPUs (Intel Xeon).", "HSE06 single point with band energies (12 atoms, 81 k-points, bands at 14 k-points, spin-polarised): 25 min on 32 vCPUs (Intel Xeon).", "PBEsol+U single point, 3 runs (12 atoms, 12 k-points, spin-polarised): 32 to 93 s each on 4 vCPUs (Intel Xeon), summing to 2.8 min.", "PBEsol+U search for the lowest filling of the orbitals (12 atoms, 12 k-points, spin-polarised, light settings): 3.8 min on 4 vCPUs (Intel Xeon).", "HSE06 single point with band energies, with its SCF unconverged, 4 runs (12 atoms, 81 k-points, bands at 14 k-points, spin-polarised): 59 s to 3.9 min each on 32 vCPUs, summing to 9.8 min.", "Together these used 32 vCPU-hours."]}}